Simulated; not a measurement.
{"formula": "Mg2AlCr3S8", "space_group": "R-3m", "property": "band gap and magnetic moments under pressure", "method": {"name": "r²SCAN, from cells of slightly less and more volume with the shape and atoms relaxed, at 0 K", "program": "dft", "known_error": "In our tests of r²SCAN on nine mostly stiff crystals without moments, the gap's dE/d ln V was on average 1.0 eV from the measured one and its dE/dP 7 meV per GPa, though a soft crystal's error per GPa can be many times that, and those tests say nothing of a magnet's slopes."}, "notes": ["The remaining notes are on the crystal's structure and ground state.", "r²SCAN can choose the wrong magnetic order, or give one to a crystal that really has none."], "caution": "Some of these results are doubtful; see the notes after them.", "values": {"gap_slope_with_pressure_meV_per_GPa": 8.5, "gap_slope_with_log_volume_eV": -0.75, "least_direct_gap_slope_with_log_volume_eV": -0.48, "log_moment_slope_with_log_volume": 0.36, "hydrostatic_bulk_modulus_GPa": 88.0}, "structure": {"cell": {"a": 7.209, "c": 17.569}, "sites": [["Mg", "6c", 0, 0, 0.3759], ["Al", "3a", 0, 0, 0], ["Cr", "9d", 0.5, 0, 0.5], ["S", "6c", 0, 0, 0.2377], ["S", "18h", 0.1499, 0.8501, 0.0872]], "relaxed_in": "r²SCAN", "starting_structure": "a calculated one from the Materials Project"}, "ground_state": {"method": "r²SCAN", "program": "dft", "energy_above_hull_meV_per_atom": 1, "band_gap_eV": 2.14, "magnetic_order": "antiferromagnetic"}, "notes_on_the_results": {"notes": ["With 2% less and more volume (steps of 0.02 in ln V), and the shape and atoms relaxed, in the same magnetic order, the pressure changes by +1.83 and −1.68 GPa, which is a bulk modulus of 88.0 GPa. Each 1% of volume changes a by 0.33% and c by 0.34%.", "The r²SCAN gap changes by +14 meV when squeezed and by −16 meV when stretched, so dE/d ln V is −0.75 eV and dE/dP is 8.5 meV per GPa.", "The least direct gap changes by +9 meV when squeezed and by −11 meV when stretched, so its dE/d ln V is −0.48 eV and its dE/dP is 5.5 meV per GPa.", "The integral of the spin density's size, which is 0.74 μB per atom, changes by −0.71% when squeezed and by +0.73% when stretched, so d ln m/d ln V is 0.36.", "A slope of under 1 eV in the volume is within the method's error, so even its sign is unsure.", "The remaining notes are on the crystal's structure and ground state.", "Without a U, the gap in r²SCAN of a compound with moments on an open d shell can be several times too narrow."]}, "run_times": {"this_property": ["r²SCAN relaxation in a fixed cell, 5 runs (28 atoms, 108 k-points, spin-polarised): from 21 s (2 steps) to 31 s (4 steps) on 16 vCPUs (AMD EPYC), summing to 2.1 min.", "r²SCAN single point with band energies, 3 runs (28 atoms, 108 k-points, bands at 13 k-points, spin-polarised): 20 to 21 s each on 16 vCPUs (AMD EPYC), summing to 62 s.", "Together these used 50 vCPU-minutes."]}}